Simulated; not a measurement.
{"formula": "YCuO2", "space_group": "P6_3/mmc", "property": "barrier to an ion's migration", "of": {"ion": "Cu", "charge": 1, "mechanism": "interstitial", "path": "the easiest"}, "method": {"name": "r²SCAN in a supercell, on paths from nudged elastic bands in the learned potential PET-MAD", "program": "The DFT code, with UPET 0.3.1 and ASE 3.30 for the paths", "known_error": "For insulators' own interstitials we have compared only four barriers with measurements, and plain r²SCAN was 0.2 to 0.4 eV too low for F in three fluorites, and 0.06 for Ag in AgBr."}, "notes": ["The barrier is the least energy, above the lowest form of one isolated interstitial, at which the hops that were found join into an endless path. The energy to make the interstitial, its binding to other defects, and zero-point motion are left out.", "The supercell has 72 atoms and repeats every 10.6 Å, with the crystal's lattice held. The interstitial is made by adding Cu⁺, against a uniform background charge, so no polaron goes with it.", "The potential's own figures, the hops' lengths and the size corrections come from structures that the learned potential PET-MAD relaxed and DFT didn't. The potential was trained on r²SCAN, and has no notion of charge.", "Each energy has its own size correction, for the strain between the defect and its periodic copies, which the potential finds in a cell of 216 atoms.", "The limiting hop is that of DFT's path, and needn't be the one that sets the potential's own barrier.", "The search follows a limited number of forms and hops, and can miss a lower path.", "Fixed settings of the search for hops, unless a run says otherwise: BFGS relaxes the defect's forms to 0.015 eV/Å or for 150 steps, whichever comes first. Each hop is first relaxed halfway along, in up to 5 of the roomiest ways past the atoms in between. Only hops that may bear on a barrier, and a few more, get a band, by one of those ways. Another way gets one only if its middle lies below that band's top, so a lower way can be missed. A band starts with 5 to 9 images between its ends, and has springs of 1 eV/Å² and the improved tangent. FIRE moves it to 0.3 eV/Å or for 25 steps, and then, with its top image climbing and looser limits for the others, to 0.04 eV/Å or for 80 steps. A band that passes a resting place is split there. A top image that hasn't settled is then moved on its own, by BFGS. A hop is given up if its ends relax to other places, if over 0.12 eV/Å is left on its top image, or if an atom jumps over 2.2 Å between images. In a larger cell BFGS relaxes each form and saddle to 0.01 eV/Å or for 110 steps, with a saddle kept from moving along its unstable mode, or along its band if none is found. It counts as lost there if its fastest atom's distance to one of its 4 nearest neighbours changes by over 0.3 Å. Any band still running 120 minutes into the search is stopped, and so is any relaxation at 180 minutes.", "Fixed settings of the denser bands in PET-MAD: up to 12 hops that still have no saddle, and may decide the easiest path or the barrier that was asked for, get such bands from two starts, and keep the lower. Those have 7 to 35 images between their ends, whatever number the run has set, and springs of 5 eV/Å². FIRE moves them whole for up to 250 steps, and only then do their top images climb, by BFGS. They are given up 220 minutes into the search, and in this potential the search's other two limits on time are 180 minutes longer than usual.", "Fixed settings of DFT's correction of a hop: it takes up to 10 quasi-Newton steps, which start from the potential's force constants and move no atom over 0.2 Å. They end once the next is predicted to change the energy by under 0.02 eV, or 0.06 after the last that is allowed, and that change is added. A saddle whose first forces reach 0.15 eV/Å (rms) is also tested by a step off it, if any step is left.", "The remaining notes are on the crystal's structure and ground state.", "r²SCAN binds monovalent Cu in oxides too weakly against divalent Cu and the metal, by about 0.1 eV for each Cu atom in our test against measurement. So it makes Cu₂O unstable against CuO and Cu, though the real one is stable.", "r²SCAN puts Cu's and Ag's filled d levels too high, so such a compound's gap is typically 0.8 to 1.5 eV too narrow, and can close."], "structure": {"cell": {"a": 3.533, "c": 11.329}, "sites": [["Y", "2a", 0, 0, 0], ["Cu", "2c", "1/3", "2/3", 0.25], ["O", "4f", "1/3", "2/3", 0.0904]], "relaxed_in": "r²SCAN", "starting_structure": "a calculated one from the Materials Project"}, "values": {"barrier_eV": 0.34, "path_crosses_the_crystal": "in the ab plane", "hops_calculated_in_DFT": [{"between": "form A and form B", "atoms_move_by_Å": [1.14, 1.1], "saddle_above_the_lowest_form_eV": 0.33}, {"between": "form A and form A", "atoms_move_by_Å": [2.21, 2.2], "saddle_above_the_lowest_form_eV": 0.34}, {"between": "form A and form A", "atoms_move_by_Å": [2.2, 2.2], "saddle_above_the_lowest_form_eV": 0.34}, {"between": "form B and form B", "only_turns_in_place": true, "atoms_move_by_Å": [1.2, 1.19], "saddle_above_the_lowest_form_eV": 0.37}, {"between": "form A and form C", "length_Å": 1.94, "saddle_above_the_lowest_form_eV": 0.45}], "energy_above_the_lowest_form_eV": {"form A": 0.0, "form C": 0.45}, "neighbours_of_the_ion_that_moves_farthest": {"at_the_limiting_saddle": "2 O at 2.09 Å and 3 Cu at 2.35 to 2.48 Å", "nearest_other_atom_there": "O at 3.02 Å", "nearest_O_there_had_they_not_moved": "2.23 Å"}, "size_correction_in_the_barrier_eV": 0.04, "by_the_learned_potential_alone": {"barrier_eV": 0.42, "energies_along_the_limiting_hop_without_size_correction_eV": [0.0, 0.2, 0.28, 0.39, 0.34, 0.13, 0.0], "limiting_hop_bows_by_Å": 0.5}}, "ground_state": {"method": "r²SCAN", "program": "dft", "energy_above_hull_meV_per_atom": 20, "magnetic_order": "none"}, "notes_on_the_results": {"notes": ["As the potential relaxes it, without DFT, the interstitial can rest in several forms. Form A is at (0.67, 0.33, 0.17), with 3 O at 2.18 Å, 3 Y at 2.97 Å and 3 Cu at 2.37 Å. Form B, which is 0.32 eV higher, is a pair of Cu atoms 2.37 Å apart, in place of one on a site of Cu. Form C, which is 0.42 eV higher, is at (0.00, 0.00, 0.20), with 3 O at 2.21 to 2.39 Å, 1 Y at 2.69 Å and 3 Cu at 2.31 Å.", "For the lowest interstitial, the other form and 1 of the other saddles, DFT's energy is that of a structure which the potential relaxed and DFT didn't, since DFT's forces on it were already small.", "On the potential's interstitial and saddle, r²SCAN found forces of 0.08 eV/Å (rms). Relaxing the saddle in r²SCAN moved atoms by up to 0.17 Å. That took 1 step for the saddle.", "Of 40 candidate hops, the potential has a finished band for 25. The search dropped 14 of the 40 beforehand, for lying over about 5 eV halfway or for sliding to another resting place. With no correction for the cell's size, it has the limiting hop's top at 0.39 eV. The lowest hops that this calculation left to the potential are one from form A to form A, of 1.72 Å along c, with its top at 0.27 eV; one from form B to form C, in which 2 atoms move together, by 1.27 and 1.08 Å, at 0.42 eV; one from form A to form A, of 4.43 Å along ⟨1 −1 1⟩, at 4.75 eV. Those with no finished band include one from form A to form B, in which 2 atoms move, by 4.96 and 1.10 Å, whose roughly relaxed middle lies at 0.96 eV (though its saddle is probably over 4.76).", "Joining hops into one network in all three directions takes 3.96 eV, by a calculation that rests partly on structures which only the potential relaxed.", "In the supercell the potential has 0.40 eV for the saddle that limits its own easiest path, and on the same structures, with no atom moved, a second potential, PET-OMat, has 0.33 eV."]}, "run_times": {"this_property": ["The learned potential PET-MAD, relaxations and nudged elastic bands for an interstitial's hops, then single points of the smaller cell in PET-OMat (73 atoms, at least 25 paths, minima and saddles relaxed again with 217 atoms): 2.1 h on 16 vCPUs (AMD EPYC).", "The learned potential PET-MAD, finite-difference Hessian to precondition DFT's steps, 7 runs (73 atoms): 42 to 79 s each on 4 vCPUs, summing to 7.5 min.", "r²SCAN single point, 11 runs (73 atoms, 1 k-point, charged cell): 23 to 36 s each on 4 vCPUs (Intel Xeon), summing to 5.8 min.", "Together these used 35 vCPU-hours."]}}